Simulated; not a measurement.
{"formula": "YCuSe2", "space_group": "P1", "property": "relaxed structure and formation energy", "method": {"name": "r²SCAN", "program": "dft", "known_error": "On compounds other than oxides and halides in our tests, it missed measured formation enthalpies by 0.06 eV per atom and volumes by 1.6% on average. Its competing phases and elements may have used any of our builds. Put on one zero, their energies agreed within 0.13 meV per atom in nine of ten, but about one magnetic run in fifty ended in another state."}, "notes": ["A learned potential took the relaxation's first steps, and DFT finished it. No distortion of lower symmetry was looked for, except any that an order of spins or orbitals brings, so the crystal may be unstable against one.", "The hull is built from a list of measured and predicted phases of these elements, in the same method. Most of those were relaxed by a learned potential and then loosely by DFT, which in a few left the potential's cell as it was.", "In our tests the cohesive energies of 22 transition metals missed by 0.4 eV per atom on average, and a compound carries its elements' errors in proportion.", "A label such as Y1 counts that element's sites, in the structure's order.", "The formation energy is relative to hcp Y (ferromagnetic in r²SCAN, unlike the real metal; the moments lower that metal by about 40 meV per Y atom), fcc Cu and trigonal Se.", "r²SCAN puts Cu's and Ag's filled d levels too high, so such a compound's gap is typically 0.6 to 1.1 eV too narrow, and can close."], "structure": {"cell": {"a": 5.725, "b": 5.729, "c": 7.041, "alpha": 111.76, "beta": 113.81, "gamma": 90.73}, "sites": [["Y", "1a", 0, 0, 0], ["Y", "1a", 0.2425, 0.7352, 0.5023], ["Cu", "1a", 0.5624, 0.0423, 0.3705], ["Cu", "1a", 0.5679, 0.3037, 0.867], ["Se", "1a", 0.0061, 0.5066, 0.0196], ["Se", "1a", 0.2456, 0.2298, 0.4907], ["Se", "1a", 0.4958, 0.9825, 0.9912], ["Se", "1a", 0.7534, 0.7447, 0.5186]], "relaxed_in": "r²SCAN", "before_relaxation": {"source": "a calculated one from the Alexandria database", "space_group": "P1", "cell": {"a": 5.759, "b": 5.769, "c": 7.074, "alpha": 111.54, "beta": 113.84, "gamma": 90.89}, "sites": [["Y", "1a", 0, 0, 0], ["Y", "1a", 0.2407, 0.7346, 0.5028], ["Cu", "1a", 0.5552, 0.039, 0.3724], ["Cu", "1a", 0.5679, 0.2933, 0.8625], ["Se", "1a", 0.0052, 0.5056, 0.0203], ["Se", "1a", 0.2377, 0.2283, 0.4902], ["Se", "1a", 0.495, 0.9749, 0.9912], ["Se", "1a", 0.7513, 0.7414, 0.5194]]}}, "values": {"formation_energy_eV_per_atom": -1.354, "energy_above_hull_meV_per_atom": 80, "cohesive_energy_eV_per_atom": 4.62, "band_gap_eV": 0.94, "gap_is_direct": false, "least_direct_gap_eV": 1.25, "density_g_per_cm3": 5.35, "volume_Å3_per_atom": 24.08, "magnetic_order": "none", "dimensions_of_bonding": 3, "is_polar": true, "nearest_neighbours_Å": {"Cu–Se": 2.37, "Y–Se": 2.83}, "neighbours": {"Y1 and Y2": "6 Se at 2.83 to 2.88 Å and 2 Cu at 3.08 to 3.23 Å [YSe₆ octahedron, angles 87 to 96°]", "Cu1": "3 Se (1 at 2.37, 1 at 2.40 and 1 at 2.43 Å) and 2 Y at 3.13 and 3.16 Å [CuSe₃, with angles of 116 and 120°]", "Cu2": "3 Se (1 at 2.37 and 2 at 2.41 Å), 2 Y at 3.08 and 3.23 Å and 1 Cu at 3.24 Å", "Se1 and Se4": "1 Cu at 2.37 Å and 3 Y at 2.83 to 2.88 Å", "Se2": "2 Cu at 2.40 and 2.41 Å (85° apart) and 3 Y (2 at 2.87 and 1 at 2.88 Å)", "Se3": "2 Cu at 2.41 and 2.43 Å (128° apart) and 3 Y (1 at 2.86 and 2 at 2.87 Å)"}, "lowest_mixture_of_other_formulas": [{"formula": "Y2Se3", "space_group": "Fddd", "share_of_atoms": 0.625, "formation_energy_eV_per_atom": -2.198, "structure_is_from": "the Materials Project"}, {"formula": "Cu3Se2", "space_group": "P-42_1m", "share_of_atoms": 0.312, "formation_energy_eV_per_atom": -0.191, "structure_is_from": "the Materials Project"}, {"formula": "Cu", "share_of_atoms": 0.062}], "energy_above_that_mixture_meV_per_atom": 80}, "measured": ["Measured on CuYSe2 (trigonal, P-3): density 5.57 g/cm³ (X-ray)."], "notes_on_the_results": {"notes": ["Through its 6 Se, each Y shares edges with 4 Y and 2 Cu, and corners with 4 Y (Y–Se–Y 175 to 177°) and 5 Cu. Through its 3 Se, each Cu shares edges with 2 Y, and corners with 5 Y and 2 Cu (Cu–Se–Cu 85 to 128°).", "Another structure of this formula, one built by analogy with a form of CuScSe₂, in space group C2/m, lies 77 meV per atom below the crystal. That structure has a formation energy of −1.431 eV per atom and 23.2 Å³ per atom, and is listed with 8 atoms in its primitive cell. On its own mesh of k-points, that structure's gap is 1.4 eV in r²SCAN.", "No moments survive from a start with parallel spins.", "The band gap is indirect, from Γ to the zone-boundary point k = (0, 0, 0.5). The least direct gap lies at Γ. Here k is in the reciprocal axes of the conventional cell."]}, "run_times": {"relaxation_and_ground_state": ["The learned potential PET-MAD, first guess at the structure, which DFT may not use (8 atoms): 12 s on 4 vCPUs (AMD EPYC).", "r²SCAN single point (8 atoms, 4×4×4 k-mesh, spin-polarised): 31 s on 4 vCPUs (Intel Xeon).", "r²SCAN single point, 2 runs (8 atoms): 27 s (245 k-points) and 33 s (288 k-points) on 16 vCPUs (Intel Xeon).", "r²SCAN relaxation (8 atoms, 100 k-points, 6 steps): 21 s on 16 vCPUs (Intel Xeon).", "r²SCAN single point with band energies (8 atoms, 4×4×4 k-mesh, bands at 197 k-points): 28 s on 16 vCPUs (Intel Xeon).", "r²SCAN single point with band energies (8 atoms, 4×4×4 k-mesh, bands at 14 k-points): 19 s on 4 vCPUs (Intel Xeon).", "Together these used 33 vCPU-minutes."]}}